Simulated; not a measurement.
{"formula": "Bi3OTe3", "space_group": "P6_3/m", "property": "optical response and colour of a metal", "method": {"name": "r²SCAN+rVV10", "program": "dft", "known_error": "In our tests on 21 metals, its reflectance near 633 nm missed the measured one by 4 percentage points in the median, but by 19 to 28 in copper, TiN and AuAl₂, and in an earlier test by 38 in VN."}, "notes": ["The spectrum is that of independent particles, without local fields or spin–orbit coupling. The free electrons' damping isn't calculated, but taken as 0.1 eV. The transitions between bands are smeared by 0.1 eV, and their lifetimes, which would smooth peaks and dips, are left out.", "A reflectance is a flat surface's at normal incidence, and the colour is that of its mirror reflection in daylight. They and ε are means over polarisations. The film is free-standing and has that mean ε, and the sunlight is AM1.5G. The sphere is far smaller than the wavelength, and a value for a range is a mean over photon energy. The dip is the lowest clear local minimum from 390 to 750 nm, and its place is only rough.", "The lowest plasmon is taken as the first energy at which ε₁ rises through zero with an ε₂ under 2, or under 5 if that zero is sharp. The strongest peak of energy loss can lie far higher."], "caution": "Some of these results are doubtful; see the notes after them.", "values": {"unscreened_plasma_energy_of_free_electrons_eV": 4.23, "least_unscreened_plasma_energy_over_polarisations_eV": 0.69, "polarisation_of_plasmon_and_onset": "along c", "lowest_plasmon_eV": 5.77, "interband_onset_eV": null, "reflectance_percent": {"450 nm": 62, "550 nm": 58, "633 nm": 55, "650 nm": 55}, "permittivity_at_633_nm": {"ε1": 17, "ε2": 9.2}, "dip_in_reflectance": {"wavelength_nm": 660, "reflectance_percent": 55}, "interband_ε2": {"0.5 eV": 22, "0.75 eV": 6.0, "1 eV": 2.0, "1.25 eV": 0.81, "1.5 eV": 0.63, "2 eV": 10, "3 eV": 23, "5 eV": 2.7}, "colour_CIELAB": {"L*": 81, "a*": 0, "b*": -4, "C*": 4}, "sunlight_absorbed_by_an_opaque_piece_percent": 42, "daylight_through_a_10_nm_film_percent": 22, "width_of_hyperbolic_range_eV": 1.5, "absorption_of_a_small_sphere_in_water_um2_per_um3": {"400 to 700 nm": 9.5, "700 to 1350 nm": 0.67}, "mean_interband_ε2_from_800_to_2500_nm": 4.2}, "structure": {"cell": {"a": 8.992, "c": 6.479}, "sites": [["Bi", "6h", 0.1086, 0.4019, 0.25], ["O", "2c", "1/3", "2/3", 0.25], ["Te", "6h", 0.3808, 0.296, 0.25]], "relaxed_in": "r²SCAN+rVV10", "starting_structure": "a calculated one from the Alexandria database"}, "ground_state": {"method": "r²SCAN+rVV10", "program": "dft", "energy_above_hull_meV_per_atom": 133, "magnetic_order": "none"}, "notes_on_the_results": {"notes": ["The free electrons' plasma energy is 4.23 eV (0.7 across c and 7.3 along c). The plasmon is given for light polarised along c, where the crystal conducts best. With the transitions between bands, the lowest plasmon lies at 5.77 eV, where that polarisation's ε₁ rises through zero and ε₂, with the free electrons' part, is 1.3. By axis, the lowest plasmons are: none under 8 eV (a zero at 5.99 eV is too damped) across c and 5.77 eV along c.", "Up to 8 eV, the mean ε₂ of the transitions between bands has local peaks of 27 at 2.8 eV and 4.4 at 7.0 eV. For light polarised along c, the ε₂ of the transitions between bands is already over 1 at 0.3 eV, the lowest energy that is looked at, so no onset is given. But it falls under 1 higher up. Counting only energies below 5 eV, it stays there longest from 1.32 eV, and that stretch ends at 1.61 eV. A clear window, in which it stays under 1 just above the plasmon, is looked for only where the plasmon lies under 5 eV.", "At 633 nm, by axis, ε is 30 + 8.8i across c and −10 + 10i along c. Depending on the polarisation, it reflects 49% across c and 68% along c, a contrast of 19 points.", "Between 0.5 and 5 eV, a small sphere of it in water absorbs with its most prominent peak at 4.80 eV, where its cross-section for each volume is 177 μm² per μm³ and ε is −2.7 + 1.4i for the polarisation that absorbs most. The sphere's plasmon needs ε₁ near −3.5 and a small ε₂.", "From 0.45 eV to 1.95 eV the crystal is hyperbolic: ε₁ is negative for one polarisation and positive for another, and in both larger in size than ε₂. The loss matters least at 1.44 eV, where ε is 20 + 0.47i across c and −31 + 2.4i along c. Its lower end is set by the positive ε₁, and just beyond it ε is 7.0 + 7.1i across c. Its upper end is set by the negative ε₁, and just beyond it ε is −10 + 10i along c.", "Its free electrons move almost only along one direction. Such a metal often opens a gap by a Peierls distortion, which needs a larger cell or less symmetry than the relaxation allows.", "The remaining notes are on the crystal's structure and ground state.", "Spin–orbit coupling takes the ground state's density of states at the Fermi level from 0.17 to 0.25 per eV per atom."]}, "run_times": {"this_property": ["r²SCAN+rVV10 single point with independent-particle optics (14 atoms, 175 k-points, 224 bands, k·p interpolation between the k-points): 62 s on 16 vCPUs (AMD EPYC)."]}}